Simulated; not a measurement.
{"title": "the first reaction of F₂ near the Si–Si back bond of (*Si)₃SiF, on Si(111), with one F on each top Si atom", "sort": "an etchant's first reaction at a bond", "process": "chemical etching, by neutral molecules or atoms in a vacuum, with no ions, light or solvent", "equation": "the surface + F₂(g) → F (on its neighbour Si37 and a further Si49) + F (on its neighbour Si37), with the surface's Si31–Si37 and Si37–Si49 parted", "notation": "A star marks an atom that is bound to the rest of the solid, a dot a dangling bond, and (g) one molecule or atom in the gas.", "surface": "Si(111), with one F on each top Si atom.", "molecules": ["F₂, fluorine"], "method": {"slab": "The slab was cut from the bulk crystal, with 3 bilayers and an H-capped back. The lowest bilayer and its H are held. For this record DFT relaxed all but the 27 held atoms of the slab's 72 (Si₅₄H₉F₉), in a periodic cell of 11.53 by 11.53 Å at 120° (1.15 nm²) that is 25 Å high.", "dft": "Plane-wave PAW DFT in our DFT code, with a cutoff of 570 eV (around which the plane waves fade out), a 2×2 mesh of k-points shifted from Γ by 0.5 and 0.5 of a step, Gaussian smearing of 0.01 eV and a dipole correction. Each gas is one molecule in a box, at the same cutoff. Structures were converged on r²SCAN+rVV10's own forces, to 0.03 eV/Å unless a doubt says otherwise, by our optimiser, in which a learned potential only chooses the next point. Each energy is then a single point with a search for lower electronic states, magnetic ones included. The values in HSE06-D3(BJ), rev-vdW-DF2 and RPBE are such single points on r²SCAN+rVV10's structures, and not those methods' own minima or saddles. RPBE has no dispersion term, so can put a state that dispersion binds, as it does a large adsorbed molecule, far too high. VASP 6.6.1 repeated r²SCAN+rVV10's single points, with its own PAW datasets and a cutoff of 600 eV.", "search": "Paths were searched with the potential PET-MAD (PET-MAD-S 1.6, learned from r²SCAN without spin), with D3(BJ) added. From 7 choices of reacting atoms it relaxed 112 poses with the bonds half made, tried to climb from 21 of them to saddles, and drove the bonds from 10 other starts, and found 4 paths, repeats included. The choices were of these sorts: end on; side on. 2 of the lowest paths were then tried in DFT. Each saddle has a negative curvature in DFT, and was followed down on both sides. A lower path, or another reaction altogether, may exist. Any barrier between the gas and the path's start wasn't searched for in DFT. Beside those counts, a second search from 40 new starts, with another learned potential, offered DFT no further path. Paths that begin after some other reaction were refused. That was so for 6 of the first search's tries, so another reaction may come first. ", "clusters": "A value “on a cluster” is the slab's in HSE06-D3(BJ), plus the named method's less HSE06-D3(BJ)'s on H21F3Si13, which is cut from each structure around the reacting atoms, with H on its 21 cut bonds. A gas is its own cluster. Those runs are our DFT code's, all-electron and scalar-relativistic, with the functionals in x2c-TZVPPall with added diffuse functions, and with no counterpoise correction. Whatever the cluster leaves out, such as most of a molecule's binding by dispersion, stays the hybrid's. As a test of the cut, the change from r²SCAN+rVV10 to HSE06-D3(BJ) in the barrier differs by 0.00 eV between cluster and slab, or 2% of that value.", "zero_point_terms": "They are harmonic, from the vibrations of 13 atoms at and around the reacting bonds, with all the others held.", "warnings": "The optimiser's points go through the program's interface for dynamics, which can warn of a trajectory's energy whenever the search jumps to an unrelated structure. A real change of electronic state at a given structure shows against its single point, and is then listed as a doubt."}, "known_errors": ["Where 17 saddles from the same search were set against experiments, mostly for small molecules on silicon and metals, r²SCAN+rVV10's energy from the gas was off by 0.38 eV on average (70% of their mean size), and too low in 16. Against seven measured activation energies of eliminations from silanes, halodisilanes and germanes in the gas, r²SCAN+rVV10 with zero-point terms was off by 0.18 eV on average (8%), and missed our mark on the changes between like reactions (0.28 eV off, or about 100% of their mean size). On those molecules ωB97M-V (7%) and CCSD(T) (5%) met our marks. The highest step of one atom's removal didn't predict the measured activation energies of eight whole etches of Si and SiO₂, and missed our mark. Three of those, all by halogens or their atoms, had a stage for which no path to a stable product was found, and the other five were off by 0.8 eV on average (about 80%).", "In a random 44 steps with a whole barrier, a harder search from another seed moved that by a mean 0.04 eV (3%), and lowered no highest saddle by over 0.05 eV, but in two it found only a barrier 0.3 or 0.5 eV (5 or 48%) higher. Of eight with a partial or stray path, it lowered one by 1.05 eV (75% of those barriers' mean). Of 11 with no barrier, it gave a saddle in one. ", "Energies are electronic ones, extrapolated to no smearing, with no zero-point, thermal or entropy terms and no spin–orbit coupling. They hold for this slab and coverage, and the slab's size wasn't varied for this case.", "Only this bond was searched, so the etchant may react more easily at another. "], "doubts": ["The full, ordered layer is an idealised ending."], "reacting_bonds": {"mechanism_searched": "A search for the cleavage of just this bond found no path from the whole etchant and surface. So this one asked only for one F–F bond's parting beside it, and the equation tells what followed.", "bonds_to_break": ["F73–F74"], "other_pairs_that_may_bond_or_part": ["Si31–Si37", "Si37–Si49", "Si37–F73", "Si37–F74", "Si49–F73"]}, "outcome": "One saddle was found on the path. ", "values": [{"quantity": "barrier", "definition": "The energy of the saddle less that of the path's start.", "eV": {"r²SCAN+rVV10": 0.18, "HSE06-D3(BJ)": 0.49, "rev-vdW-DF2": 0.1, "RPBE": 0.33, "ωB97M-V on a cluster": 0.61, "r²SCAN+rVV10 in VASP": 0.18}, "agreement": "The slab's 3 methods with dispersion span 0.39 eV, or 217% of r²SCAN+rVV10's value.", "zero_point_term_to_add_eV": {"r²SCAN+rVV10": -0.04}}, {"quantity": "saddle's energy from the gas", "definition": "The energy of the saddle less that of the reactants apart. It's negative where the saddle lies below the gas's level.", "eV": {"r²SCAN+rVV10": 0.06, "HSE06-D3(BJ)": 0.45, "rev-vdW-DF2": 0.03, "RPBE": 0.42, "ωB97M-V on a cluster": 0.55, "r²SCAN+rVV10 in VASP": 0.06}, "agreement": "The slab's 3 methods with dispersion agree on the sign, and span 0.42 eV. RPBE, without dispersion, has the same sign as r²SCAN+rVV10.", "zero_point_term_to_add_eV": {"r²SCAN+rVV10": -0.02}}, {"quantity": "reverse barrier", "definition": "The energy of the saddle less that of the path's end.", "eV": {"r²SCAN+rVV10": 5.76, "HSE06-D3(BJ)": 5.78, "rev-vdW-DF2": 5.4, "RPBE": 5.04, "ωB97M-V on a cluster": 6.34, "r²SCAN+rVV10 in VASP": 5.7}, "agreement": "The slab's 3 methods with dispersion span 0.38 eV, or 7% of r²SCAN+rVV10's value.", "zero_point_term_to_add_eV": {"r²SCAN+rVV10": -0.06}}, {"quantity": "largest rise", "definition": "Each method's own largest rise from one state to a later one, between the reactants and the products, among the states that it calculated. In r²SCAN+rVV10 it's from the path's start to the saddle.", "eV": {"r²SCAN+rVV10": 0.18, "HSE06-D3(BJ)": 0.49, "rev-vdW-DF2": 0.1, "RPBE": 0.42, "ωB97M-V on a cluster": 0.61, "r²SCAN+rVV10 in VASP": 0.18}, "agreement": "The slab's 3 methods with dispersion span 0.39 eV, or 217% of r²SCAN+rVV10's value.", "zero_point_term_to_add_eV": {"r²SCAN+rVV10": -0.04}}, {"quantity": "adsorption energy", "definition": "The energy of the path's start less that of the reactants apart. It's negative where the gas binds, before it reacts. Only places near the reacting sites were searched.", "eV": {"r²SCAN+rVV10": -0.12, "HSE06-D3(BJ)": -0.04, "rev-vdW-DF2": -0.07, "RPBE": 0.1, "ωB97M-V on a cluster": -0.05, "r²SCAN+rVV10 in VASP": -0.12}, "agreement": "The slab's 3 methods with dispersion agree on the sign, and span 0.08 eV, or 67% of r²SCAN+rVV10's value. RPBE, without dispersion, has the opposite sign to r²SCAN+rVV10.", "zero_point_term_to_add_eV": {"r²SCAN+rVV10": 0.02}}, {"quantity": "reaction energy", "definition": "The energy of the path's end less that of the reactants apart. It's negative where the step releases energy. The product is the minimum in which this path ends, and may not be the lowest.", "eV": {"r²SCAN+rVV10": -5.69, "HSE06-D3(BJ)": -5.33, "rev-vdW-DF2": -5.37, "RPBE": -4.62, "ωB97M-V on a cluster": -5.79, "r²SCAN+rVV10 in VASP": -5.64}, "agreement": "The slab's 3 methods with dispersion agree on the sign, and span 0.36 eV, or 6% of r²SCAN+rVV10's value. RPBE, without dispersion, has the same sign as r²SCAN+rVV10.", "zero_point_term_to_add_eV": {"r²SCAN+rVV10": 0.05}}], "rate_constants": {"about": "log₁₀ of rates in s⁻¹ over one saddle at one site, by harmonic transition-state theory. Each takes its method's energies, and r²SCAN+rVV10's quantum vibrations of the atoms that the zero-point terms cover, with those under 50 cm⁻¹ raised to that. The spread is that of the methods with dispersion. It isn't the whole error, since tunnelling, other paths, anharmonic motion and the other atoms' entropy are left out. None is given where a barrier is too low for the theory, or from a molecule that the method binds by under 3kT. They haven't been checked against measurements, and aren't rates of growth or etching.", "tables": [{"of": "From the gas over the saddle. It's for a free site and an ideal gas at 1 Torr, and holds while adsorbed molecules mostly desorb again. None is given where they would mostly fill the site.", "rates": [{"celsius": 25, "log10_per_second": {"r²SCAN+rVV10": 2.2, "HSE06-D3(BJ)": -4.4, "rev-vdW-DF2": 2.7, "RPBE": -3.9, "ωB97M-V on a cluster": -6.1}, "spread_in_decades": 8.8}, {"celsius": 250, "log10_per_second": {"r²SCAN+rVV10": 2.8, "HSE06-D3(BJ)": -1.0, "rev-vdW-DF2": 3.1, "RPBE": -0.7, "ωB97M-V on a cluster": -1.9}, "spread_in_decades": 5.0}, {"celsius": 600, "log10_per_second": {"r²SCAN+rVV10": 3.3, "HSE06-D3(BJ)": 1.0, "rev-vdW-DF2": 3.5, "RPBE": 1.2, "ωB97M-V on a cluster": 0.5}, "spread_in_decades": 3.0}]}, {"of": "From the path's start over the saddle. The molecule can desorb instead, so this doesn't rank gases by how readily they react.", "rates": [{"celsius": 25, "log10_per_second": {"r²SCAN+rVV10": 9.6, "HSE06-D3(BJ)": null, "rev-vdW-DF2": null, "RPBE": null, "ωB97M-V on a cluster": null}}]}, {"of": "Backwards from the path's end over the saddle.", "rates": [{"celsius": 25, "log10_per_second": {"r²SCAN+rVV10": -82.8, "HSE06-D3(BJ)": -83.3, "rev-vdW-DF2": -76.8, "RPBE": -70.7, "ωB97M-V on a cluster": -92.8}, "spread_in_decades": 16.0}, {"celsius": 250, "log10_per_second": {"r²SCAN+rVV10": -41.2, "HSE06-D3(BJ)": -41.5, "rev-vdW-DF2": -37.8, "RPBE": -34.3, "ωB97M-V on a cluster": -46.9}, "spread_in_decades": 9.1}, {"celsius": 600, "log10_per_second": {"r²SCAN+rVV10": -19.0, "HSE06-D3(BJ)": -19.2, "rev-vdW-DF2": -17.0, "RPBE": -14.9, "ωB97M-V on a cluster": -22.4}, "spread_in_decades": 5.4}]}]}, "notes": ["In the potential, 1 of the 4 paths that were found reached the product with no saddle."], "states": {"about": "All of these are r²SCAN+rVV10's, unless a key names another method. An atom's number is its place in the cell, and a bonded neighbour is any atom within about 1.3 times the sum of the covalent radii, which at a saddle can be a mere contact. Energies count from the surface before the step, with any arriving gas far away. An imaginary wavenumber is from DFT's curvature along a direction that the optimiser's model gave, so its size is a lower limit. Bader's charges are left out where their basins were doubtful, and on a slab with covalent bonds between like atoms, where their signs can mislead. Löwdin's are on another scale, and are too positive by the electrons that their orbitals miss, as their mean shows. A slab's gap and edges are those of the whole thin slab at its k-points, surface states and underside included, so they aren't the material's own. Those points omit Γ, so they can overstate even the slab's gap, and serve only to compare states. Where a molecule has no bound empty level, its LUMO is a state of its box. The dipole is the whole cell's, and is positive where its positive end is on top.", "in_order": [{"state": "the surface before the step", "is": "a minimum", "lengths_Å": {"Si31–Si37": 2.36, "Si37–Si49": 2.35}, "bonded_neighbours_Å": {"Si31": "Si21 2.35, Si22 2.35, Si19 2.35, Si37 2.36", "Si37": "Si46 2.34, Si50 2.34, Si49 2.35, Si31 2.36", "Si49": "F67 1.60, Si40 2.34, Si39 2.34, Si37 2.35"}, "loewdin_charges_e": {"Si31": 0.04, "Si37": -0.1, "Si49": 0.73, "mean of all atoms": 0.05}, "gap_eV": {"r²SCAN+rVV10": 1.29, "HSE06-D3(BJ)": 1.73}, "band_edges_from_the_vacuum_eV": {"r²SCAN+rVV10": {"highest_filled": -6.8, "lowest_empty": -5.51}, "HSE06-D3(BJ)": {"highest_filled": -7.18, "lowest_empty": -5.45}}, "dipole_e_Å": -1.21}, {"state": "the arriving gas", "is": "a molecule of F₂", "lengths_Å": {"F73–F74": 1.4}, "bonded_neighbours_Å": {"F73": "F74 1.40", "F74": "F73 1.40"}, "loewdin_charges_e": {"F73": 0.02, "F74": 0.02, "mean of all atoms": 0.02}, "homo_lumo_gap_eV": {"r²SCAN+rVV10": 4.73, "HSE06-D3(BJ)": 7.19}}, {"state": "the path's start", "is": "a minimum", "energy_eV": -0.12, "lengths_Å": {"F73–F74": 1.4, "Si31–Si37": 2.37, "Si37–Si49": 2.35, "Si37–F73": 3.82, "Si37–F74": 4.58, "Si49–F73": 3.67}, "bonded_neighbours_Å": {"Si31": "Si21 2.36, Si22 2.36, Si19 2.36, Si37 2.37", "Si37": "Si46 2.35, Si50 2.35, Si49 2.35, Si31 2.37", "Si49": "F67 1.61, Si40 2.34, Si39 2.34, Si37 2.35", "F73": "F74 1.40", "F74": "F73 1.40"}, "loewdin_charges_e": {"Si31": 0.04, "Si37": -0.1, "Si49": 0.73, "F73": 0.01, "F74": 0.02, "mean of all atoms": 0.05}, "gap_eV": {"r²SCAN+rVV10": 1.29, "HSE06-D3(BJ)": 1.73}, "dipole_e_Å": -1.2}, {"state": "the saddle", "is": "a saddle", "energy_eV": 0.06, "lengths_Å": {"F73–F74": 1.5, "Si31–Si37": 2.44, "Si37–Si49": 2.39, "Si37–F73": 2.44, "Si37–F74": 3.92, "Si49–F73": 2.82}, "imaginary_wavenumber_per_cm": 110, "bonded_neighbours_Å": {"Si31": "Si22 2.36, Si21 2.37, Si19 2.37, Si37 2.44", "Si37": "Si46 2.36, Si50 2.37, Si49 2.39, Si31 2.44", "Si49": "F67 1.60, Si39 2.34, Si40 2.34, Si37 2.39", "F73": "F74 1.50", "F74": "F73 1.50"}, "loewdin_charges_e": {"Si31": 0.04, "Si37": -0.05, "Si49": 0.75, "F73": -0.09, "F74": -0.04, "mean of all atoms": 0.05}, "gap_eV": {"r²SCAN+rVV10": 0.23, "HSE06-D3(BJ)": 0.9}, "dipole_e_Å": -1.34}, {"state": "the path's end", "is": "a minimum", "energy_eV": -5.69, "lengths_Å": {"F73–F74": 2.44, "Si31–Si37": 3.56, "Si37–Si49": 3.42, "Si37–F73": 1.77, "Si37–F74": 1.59, "Si49–F73": 1.75}, "bonded_neighbours_Å": {"Si31": "Si19 2.38, Si22 2.39, Si21 2.39", "Si37": "F74 1.59, F73 1.77, Si46 2.34, Si50 2.34", "Si49": "F67 1.59, F73 1.75, Si40 2.31, Si39 2.31", "F73": "Si49 1.75, Si37 1.77", "F74": "Si37 1.59"}, "loewdin_charges_e": {"Si31": -0.26, "Si37": 1.01, "Si49": 1.11, "F73": -0.39, "F74": -0.45, "mean of all atoms": 0.05}, "gap_eV": {"r²SCAN+rVV10": 1.32, "HSE06-D3(BJ)": 1.75}, "dipole_e_Å": -1.0}]}, "structures": {"about": "Positions in Å of the reacting groups and the atoms that hold them, with the vacuum along +z. The minima and saddles are r²SCAN+rVV10's. The slab is periodic in its plane, so two bonded atoms may be printed a cell apart.", "the path's start": "Si19 3.85 6.66 10.63; Si21 5.77 3.33 10.63; Si22 7.68 6.66 10.63; Si31 5.77 5.55 11.44; Si37 5.77 5.55 13.81; Si39 7.69 2.22 13.76; Si40 9.61 5.55 13.76; Si46 3.83 4.43 14.53; Si49 7.70 4.43 14.53; Si50 5.77 7.78 14.53; F67 7.76 4.40 16.13; F73 6.00 5.42 17.62; F74 4.93 6.03 18.29", "the saddle": "Si19 3.86 6.65 10.64; Si21 5.76 3.34 10.64; Si22 7.68 6.65 10.64; Si31 5.78 5.54 11.51; Si37 5.76 5.55 13.94; Si39 7.68 2.21 13.73; Si40 9.61 5.56 13.73; Si46 3.78 4.41 14.55; Si49 7.77 4.39 14.56; Si50 5.75 7.84 14.55; F67 8.09 4.20 16.11; F73 5.92 5.50 16.38; F74 5.79 5.56 17.87", "the path's end": "Si19 3.93 6.61 10.63; Si21 5.76 3.45 10.65; Si22 7.59 6.60 10.65; Si31 5.75 5.56 11.76; Si37 5.32 5.80 15.29; Si39 7.69 2.14 13.70; Si40 9.68 5.58 13.70; Si46 3.61 4.32 14.72; Si49 8.25 4.11 14.75; Si50 5.75 8.02 14.72; F67 8.85 3.77 16.18; F73 6.85 4.92 15.41; F74 5.16 5.90 16.87"}, "run_times": ["search for the step's paths with the learned potential PET-MAD and D3(BJ), 2 runs (74 atoms): 1,424 to 3,749 s each on 16 vCPUs (AMD EPYC, Intel Xeon).", "starts for a second search with the learned potential PET-MAD and D3(BJ), 2 runs (74 atoms): 184 to 266 s each on 8 vCPUs (AMD EPYC).", "searches for saddles and their ends with a learned potential, and not DFT, 2 runs (74 atoms): 68 to 148 s each on one shared H100.", "search for the lowest product with the learned potential PET-MAD and D3(BJ) (74 atoms): 232 s on 16 vCPUs (AMD EPYC).", "r²SCAN+rVV10 relaxation in our DFT code, with the learned potential PET-MAD choosing the steps, 7 runs (72 to 74 atoms): 32 to 71 s each on 16 vCPUs (AMD EPYC, Intel Xeon).", "r²SCAN+rVV10 single point in our DFT code, with a search for lower electronic states, 16 runs (72 to 74 atoms): 42 to 163 s each on 16 vCPUs (AMD EPYC, Intel Xeon, Intel Xeon 6975P-C).", "r²SCAN+rVV10 relaxation of a molecule in our DFT code, with the learned potential PET-MAD choosing the steps (2 atoms): 16 s on 8 vCPUs (AMD EPYC).", "r²SCAN+rVV10 single point of a molecule in our DFT code, with a search for lower electronic states (2 atoms): 18 s on 8 vCPUs (AMD EPYC).", "rev-vdW-DF2 single point of a molecule in our DFT code, with a search for lower electronic states (2 atoms): 8 s on 8 vCPUs (AMD EPYC).", "RPBE single point of a molecule in our DFT code, with a search for lower electronic states (2 atoms): 5 s on 8 vCPUs (AMD EPYC).", "HSE06-D3(BJ) single point of a molecule in our DFT code, with a search for lower electronic states (2 atoms): 14 s on 8 vCPUs (AMD EPYC).", "ωB97M-V single point of a molecule in our DFT code, with a search for lower electronic states (2 atoms): 33 s on 8 vCPUs (AMD EPYC).", "rev-vdW-DF2 single point in our DFT code, with a search for lower electronic states, 3 runs (72 to 74 atoms): 35 to 57 s each on 16 vCPUs (AMD EPYC, Intel Xeon).", "RPBE single point in our DFT code, with a search for lower electronic states, 3 runs (72 to 74 atoms): 26 to 47 s each on 16 vCPUs (AMD EPYC, Intel Xeon).", "HSE06-D3(BJ) single point in our DFT code, with a search for lower electronic states, 3 runs (72 to 74 atoms): 15 to 16 s each on one H200.", "ωB97M-V single point in our DFT code, with a search for lower electronic states, 2 runs (72 to 74 atoms): 32 to 34 s each on one H200.", "r²SCAN+rVV10 force constants by finite differences in our DFT code, 14 runs (72 to 74 atoms): 171 to 856 s each on 16 vCPUs (AMD EPYC, Intel Xeon, Intel Xeon 6975P-C, Intel Xeon Platinum 8488C).", "r²SCAN+rVV10 force constants by finite differences in our DFT code (2 atoms): 20 s on 8 vCPUs (AMD EPYC).", "r²SCAN+rVV10 search for saddles and their ends in our DFT code, with the learned potential PET-MAD choosing the steps, 2 runs (74 atoms): 2,805 to 8,418 s each on 16 vCPUs (AMD EPYC).", "rev-vdW-DF2 single points on 3 structures in our DFT code, with a search for lower electronic states, 3 runs (74 atoms): 160 to 398 s each on 16 vCPUs (AMD EPYC, Intel Xeon, Intel Xeon 6975P-C).", "RPBE single points on 3 structures in our DFT code, with a search for lower electronic states, 3 runs (74 atoms): 136 to 158 s each on 16 vCPUs (AMD EPYC, Intel Xeon 6975P-C).", "HSE06-D3(BJ) single points on 3 structures in our DFT code, with a search for lower electronic states (74 atoms): 38 s on one H200.", "HSE06-D3(BJ) single points on 3 structures in our DFT code, with a search for lower electronic states, 2 runs (74 atoms): 53 to 55 s each on one H100.", "search for open lines to the bond with the learned potential PET-MAD and D3(BJ) (74 atoms): 221 s on 16 vCPUs (Intel Xeon).", "search for an intact product with the learned potential PET-MAD and D3(BJ) (74 atoms): 306 s on 16 vCPUs (AMD EPYC).", "r²SCAN+rVV10 search for a direct attack in our DFT code, with the learned potential PET-MAD choosing the steps (74 atoms): 574 s on 16 vCPUs (Intel Xeon).", "single points of a molecule or a capped cluster in HSE06-D3(BJ), ωB97M-V, r²SCAN+rVV10, in a triple-zeta basis, in our DFT code, 5 runs (2 to 37 atoms): 4 to 230 s each on 8 vCPUs (AMD EPYC, AMD EPYC 9755)."]}